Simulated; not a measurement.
{"formula": "MgNiRh4In2", "space_group": "P4/mmm", "property": "orbital make-up of the electronic states", "method": {"name": "r²SCAN, with Löwdin's projections of the states", "program": "our DFT code", "known_error": "In our tests on 61 crystals, our DFT code and VASP agreed within 0.05 eV on a centre and 1 point on a share nine times in ten, but another choice of orbitals often changes a share by 10 to 60% of itself, and typically moves a centre by 0.1 eV, or by 0.3 for an early metal's d and 0.7 for a metal's p."}, "notes": ["Our DFT code projects the states on free atoms' orbitals, made orthogonal by Löwdin's method, and our own script averages over energy, so counts and shares are approximate.", "A shell's centre is the mean energy of the middle 80% of its filled states, over all its element's atoms, and its marks are the means around their 10% and 90% points. Its count includes its share of the bonds, so a formally empty shell has one too.", "Energies are from the Fermi level, and states are counted down to −12 eV, or −17 for In 5s and In 5p. A shell may have gaps between its marks, so its centre is a mean and needn't be a level. Weight in a distant band can pull a mark far out, and the centre too.", "Densities of states are of both spins, and are converged to about 5%, except beside narrow peaks and in dips. Those at the Fermi level are averaged over about 0.1 eV, so beside a steep edge they take in its tail.", "The rest of the states lies in shells that aren't named, such as most elements' outer s, or in no orbital, as between the atoms. Most metals' empty p shells aren't projected on, so their neighbours' counts and shares take in part of that weight.", "These states are calculated without spin–orbit coupling, which would split In 5p.", "The remaining notes are on the crystal's structure and ground state.", "r²SCAN can give a metal moments that are too large, or that the real one lacks, and can choose the wrong order."], "structure": {"cell": {"a": 4.398, "c": 6.224}, "sites": [["Mg", "1a", 0, 0, 0], ["Ni", "1d", 0.5, 0.5, 0.5], ["Rh", "4i", 0, 0.5, 0.2589], ["In", "1b", 0, 0, 0.5], ["In", "1c", 0.5, 0.5, 0]], "relaxed_in": "r²SCAN", "starting_structure": "a calculated one from the Open Quantum Materials Database"}, "values": {"filled_shells": {"Ni 3d": {"electrons_per_atom": 8.6, "centre_eV": -2.36, "lower_mark_eV": -3.9, "upper_mark_eV": -0.9}, "Rh 4d": {"electrons_per_atom": 8.5, "centre_eV": -2.28, "lower_mark_eV": -4.2, "upper_mark_eV": -0.9}, "In 5s": {"electrons_per_atom": 1.2, "centre_eV": -6.45, "lower_mark_eV": -8.0, "upper_mark_eV": -2.2}, "In 5p": {"electrons_per_atom": 2.3, "centre_eV": -3.53, "lower_mark_eV": -5.6, "upper_mark_eV": -1.0}}, "states_at_the_fermi_level_per_eV_per_atom": 0.3, "mean_states_per_eV_per_atom_in_ranges_from_the_fermi_level": {"−1.5 to 0 eV": 1.15, "−0.3 to 0 eV": 0.27, "0 to 0.3 eV": 0.73, "0 to 1.5 eV": 0.45}, "shares_at_the_fermi_level_percent": {"Rh 4d": 51, "Ni 3d": 32, "In 5p": 9, "In 5s": 2, "the rest": 6}, "states_at_the_fermi_level_per_eV_per_atom_of_its_element": {"Ni 3d": 0.76, "Rh 4d": 0.3, "In 5s": 0.027, "In 5p": 0.11}}, "ground_state": {"method": "r²SCAN", "program": "our DFT code", "energy_above_hull_meV_per_atom": 52, "magnetic_order": "ferromagnetic"}, "notes_on_the_results": {"notes": ["Within 1.5 eV of the Fermi level the density of states, per eV and atom and averaged over about 0.1 eV, is highest (1.98) at −1.35 eV. Within 1.5 eV of the Fermi level it is lowest (0.22) at +0.60 eV."]}, "run_times": {"this_property": ["Our DFT code, r²SCAN single point with density of states (8 atoms, 384 k-points, 2,475-point k-mesh for the density of states, spin-polarised): 46 s on 16 vCPUs (AMD EPYC)."]}}